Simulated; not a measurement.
{"formula": "Sr2BiBr", "space_group": "R-3m", "property": "electric field gradients and quadrupole couplings", "method": {"name": "r²SCAN+rVV10", "program": "dft", "known_error": "In our tests on 74 crystals, 83 quadrupole couplings of various elements lay typically 10% from the measured ones, and within 25% four times in five, though small ones can be far off."}, "notes": ["The gradients are for atoms at rest. Vzz is the tensor's principal value of largest size. A coupling is the size of eQVzz/h, for the isotope's tabulated quadrupole moment Q (Stone, IAEA, INDC(NDS)-0833, 2021, and for Bi arXiv:2503.19488). The gradients are calculated with harder PAW data than usual, which can change the gradients at elements other than Bi by about a tenth.", "Spin–orbit coupling is left out, which can move the gradients at and beside Bi. In our tests it moved some heavy elements' by next to nothing, and Bi's in Bi₂Se₃ by over half.", "The remaining notes are on the crystal's structure and ground state.", "The ground state's two gaps alone don't show whether spin–orbit coupling has inverted the bands.", "Without spin–orbit coupling, the gap in r²SCAN+rVV10 of a compound of Pb, Bi or Po can be far wider than the real one, as it is in PbTe and Bi₂Te₃.", "With spin–orbit coupling a gap in r²SCAN+rVV10 is usually too narrow, unless the bands are inverted, so it needn't be nearer the real one than the gap without."], "caution": "The crystal's structure or ground state is in some doubt; see the notes after the results.", "structure": {"cell": {"a": 4.84, "c": 21.862}, "sites": [["Sr", "6c", 0, 0, 0.2555], ["Bi", "3a", 0, 0, 0], ["Br", "3b", 0, 0, 0.5]], "relaxed_in": "r²SCAN+rVV10", "starting_structure": "a calculated one, made by putting other elements into a structure from the Materials Project or the Crystallography Open Database and relaxing it with the learned potential PET-OMat"}, "values": {"sites": {"Sr": {"Vzz_1e21_V_per_m2": 3.82, "asymmetry": 0.0, "isotope": "87Sr", "quadrupole_coupling_size_MHz": 28.2, "highest_NQR_line_MHz": 4.7}, "Bi": {"Vzz_1e21_V_per_m2": 17.9, "asymmetry": 0.0, "Vzz_axis": "along c", "isotope": "209Bi", "quadrupole_coupling_size_MHz": 183, "highest_NQR_line_MHz": 30.5}, "Br": {"Vzz_1e21_V_per_m2": -7.38, "asymmetry": 0.0, "isotope": "79Br", "quadrupole_coupling_size_MHz": 55.1, "highest_NQR_line_MHz": 27.6}}}, "ground_state": {"method": "r²SCAN+rVV10", "program": "dft", "energy_above_hull_meV_per_atom": 72, "magnetic_order": "none"}, "notes_on_the_results": {"notes": ["By Löwdin's projections, Bi's p orbital along the axis of Vzz holds 1.36 electrons, and the two across it 1.36 each on average. These counts move charge from anions to cations, so they compare only between sites with like neighbours, and to about 0.03 electron. In our tests an imbalance of under 0.2 electron followed the gradient poorly.", "The remaining notes are on the crystal's structure and ground state.", "Another structure of this formula, one from OQMD in space group I4_1/amd, lies 38 meV per atom below the crystal."]}, "run_times": {"this_property": ["r²SCAN+rVV10 single point with electric field gradients (4 atoms, 256 k-points, 800 eV cutoff): 27 s on 4 vCPUs (Intel Xeon).", "r²SCAN+rVV10 single point (4 atoms, 256 k-points): 13 s on 4 vCPUs (Intel Xeon).", "Together these used 2.7 vCPU-minutes."]}}